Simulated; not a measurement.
{"formula": "BaTbIO6", "space_group": "P312", "property": "band gap", "method": {"name": "HSE06, without phonons or spin–orbit coupling, but for the values that name the coupling", "program": "our DFT code", "known_error": "In our tests on crystals other than halides to which it gave 4 to 6 eV, HSE06 missed 14 measured band gaps by 0.4 eV on average, nearly always too narrow, and 28 edges of absorption by as much, either way."}, "notes": ["Real 4f levels can lie within the gap, and absorb light below it.", "The remaining notes are on the crystal's structure and ground state.", "Tb is calculated as trivalent, with its 4f electrons held in the core, so their moment and levels are left out. Its PAW file is pslibrary's, regenerated with an added f projector that was set by agreement with VASP.", "The ground state's values with spin–orbit coupling are our DFT code's without it, plus the changes that VASP finds in r²SCAN, since our DFT code can't add it with our PAW files that hold 4f electrons in the core."], "structure": {"cell": {"a": 5.651, "c": 5.52}, "sites": [["Ba", "1a", 0, 0, 0], ["Tb", "1d", "1/3", "2/3", 0.5], ["I", "1f", "2/3", "1/3", 0.5], ["O", "6l", 0.4021, 0.0505, 0.6956]], "relaxed_in": "r²SCAN", "starting_structure": "a calculated one from the Alexandria database"}, "values": {"band_gap_eV": 4.07, "gap_type": "direct", "valence_top_at": "Γ", "conduction_bottom_at": "Γ", "least_direct_gap_eV": 4.07, "band_gap_with_spin_orbit_eV": 4.06, "least_direct_gap_with_spin_orbit_eV": 4.06}, "ground_state": {"method": "r²SCAN", "program": "our DFT code", "energy_above_hull_meV_per_atom": 1, "band_gap_eV": 2.94, "band_gap_with_spin_orbit_eV": 2.93, "magnetic_order_without_4f_moments": "none"}, "notes_on_the_results": {"notes": ["The gap with spin–orbit coupling is HSE06's, less the 0.01 eV that the coupling takes from the gap in VASP's r²SCAN on this structure. That is only an estimate. The least direct gap with it is estimated in the same way. The coupling can't be added in our DFT code, since our PAW files with 4f electrons in the core are only scalar-relativistic.", "The remaining notes are on the crystal's structure and ground state.", "Tb's filled 4f level can really lie above the anions' bands, and narrow the gap greatly. Tb₂O₃'s measured optical gap is 3.8 eV (quoted by Gillen et al., arXiv:1208.0503), while in our test HSE06 gave 5.1 with Tb's 4f shell frozen."]}, "run_times": {"this_property": ["Our DFT code, HSE06 single point (9 atoms, 4×4×4 k-mesh): 22 s on 16 vCPUs (Intel Xeon)."]}}